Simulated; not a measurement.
{"formula": "K2LiMnH6", "space_group": "P-3m1", "property": "magnetocrystalline anisotropy and orbital moments", "method": {"name": "r²SCAN with spin–orbit coupling, in the projected form, by second variation", "program": "dft", "known_error": "Our tests hardly cover such a crystal, and so don't give its error. r²SCAN has no unique form for spins that can tilt. On 60 random magnets with small cells, in the DFT code but with older PAW data and coarser k-meshes, the spin–orbit part in its multicollinear form, which we trust less, differed from the projected form's by a median of 21%, and had the other sign for 6. In the projected form, second variation came within 10% of self-consistent runs for 56 of the 58 of those that had both."}, "notes": ["These values belong to the calculated collinear order, which may well not be the real one, and another order would have others.", "None of the insulators with first-row d³ or high-spin d⁵ ions that we set against measurement had a measured anisotropy over 0.3 meV per magnetic atom. Where the calculated one was larger, PBE and r²SCAN have differed by as much as a factor of two or three.", "The anisotropy is for 0 K, and includes the dipolar energy. We haven't tested the orbital moments against measurements.", "The remaining notes are on the crystal's structure and ground state.", "r²SCAN can choose the wrong magnetic order, or give one to a crystal that really has none."], "caution": "Some of these results are doubtful; see the notes after them.", "structure": {"cell": {"a": 5.662, "c": 4.844}, "sites": [["K", "2d", "1/3", "2/3", 0.2703], ["Li", "1a", 0, 0, 0], ["Mn", "1b", 0, 0, 0.5], ["H", "6i", 0.1367, 0.8633, 0.7043]], "relaxed_in": "r²SCAN", "starting_structure": "a calculated one from the Alexandria database"}, "values": {"anisotropy_constant_MJ_per_m3": -0.4, "anisotropy_energy_meV_per_magnetic_atom": -0.33, "easy_plane_at_right_angles_to": "c", "direction_is_clear_of_the_known_error": null, "spin_magnetisation_T": 0.17, "orbital_moments_μB": {"spins along c": {"Mn": -0.008}, "spins along a": {"Mn": 0.016}}}, "ground_state": {"method": "r²SCAN", "program": "dft", "energy_above_hull_meV_per_atom": 0, "magnetic_order": "ferromagnetic", "kind_of_order_is_decided_in_this_method": false}, "notes_on_the_results": {"notes": ["These values may be far off, even in sign, since it is an insulator whose Mn has 3 of one spin's d orbitals, and 1 of the other's, over 80% full.", "Spin–orbit coupling is added to the collinear state by second variation. In r²SCAN the spin moments within atomic spheres are Mn 1.55 μB. Without spin–orbit coupling, and on a rough k-mesh, the gap is about 0.8 eV.", "The spins come out lying in the plane at right angles to c. Along c they cost 0.334 meV per magnetic atom more, so K = −0.398 MJ/m³. In our tests on insulators semilocal functionals have missed by as much as this K, so which direction is easiest is in some doubt.", "In meV per magnetic atom, the energy along a less that along c is made of −0.327 from spin–orbit coupling in second variation and −0.007 from the dipolar fields between the atoms (without a sample's shape). Half the change in each element's spin–orbit energy is K +0.004, Li +0.000, Mn −0.337, H +0.000. That splits what two elements cause together equally between them, and would add up to the first part if second order were exact.", "Orbital moments are means over a site's atoms, projected on orthogonalised (Löwdin) atomic orbitals, in second variation, and positive where parallel to the atom's spin.", "The anisotropy field 2|K|/M would be 5.8 T, but no field, magnetic hardness or energy product is given as a value where μ₀M is under 0.2 T.", "The dipolar part is summed over the spin density of the run without spin–orbit coupling. It leaves out each atom's field on itself, taking an atom to be all the points that lie nearest to it. With touching spheres as the atoms, it would be −0.016 meV per magnetic atom, in place of −0.007.", "In its projected form, r²SCAN sees the spin density only along the direction that is being tested, so a tilt of the spins away from that direction has no exchange field.", "The finest k-mesh has 1,200 points, with a smearing of 0.05 eV. The directions are compared by their free energies at that smearing. The PAW data and the cutoff, of 561 eV, are the defaults of the DFT code.", "The remaining notes are on the crystal's structure and ground state.", "The magnetic order is undecided, since the lowest states are too close to rank with confidence.", "The gap depends on the order: in r²SCAN and on the same k-points, another state, with opposed spins and no net moment, has a gap that is 0.06 eV wider.", "Without a U, the gap in r²SCAN of a compound with moments on an open d shell can be several times too narrow."]}, "run_times": {"this_property": ["r²SCAN single point (10 atoms, 150 k-points, spin-polarised): 8 s on 4 vCPUs (Intel Xeon).", "NumPy and SciPy, dipolar sum over the spin density: 4 s on 4 vCPUs (Intel Xeon).", "r²SCAN single point with force-theorem magnetic anisotropy, continued from the converged state (10 atoms, 150 k-points, 1,200-point k-mesh for the non-self-consistent bands, spin-polarised): 45 s on 4 vCPUs (Intel Xeon).", "Together these used 3.8 vCPU-minutes."]}}